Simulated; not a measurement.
{"formula": "ZrNbPd", "space_group": "P4/nmm", "property": "Bader charges", "method": {"name": "r²SCAN, with Bader's analysis of the density", "program": "our DFT code", "known_error": "In our tests on over 100 crystals, our DFT code's and VASP's mean charges of an element differed by 0.01 e in the median, and by about 0.3 e at most, in perchlorates, where our DFT code's match a calculation with all the electrons."}, "notes": ["A Bader charge is not an oxidation state: in a salt it's usually smaller, and in an alloy it also counts how the atoms share the space.", "Our own script averages the atoms' charges, and gives any maximum of the density on a bond between two like atoms of a non-metal or metalloid to those atoms.", "Electrons between the atoms, as in an electride, count as an atom's unless the density has a maximum there."], "values": {"mean_charges_e": {"Zr": 1.36, "Nb": -0.31, "Pd": -1.05}, "mean_basin_volumes_Å3": {"Zr": 14.7, "Nb": 20.3, "Pd": 20.3}}, "structure": {"origin_choice": 2, "cell": {"a": 3.433, "c": 9.386}, "sites": [["Zr", "2c", 0.25, 0.25, 0.2292], ["Nb", "2c", 0.25, 0.25, 0.5721], ["Pd", "2c", 0.25, 0.25, 0.914]], "relaxed_in": "r²SCAN", "starting_structure": "a calculated one from the Alexandria database"}, "ground_state": {"method": "r²SCAN", "program": "our DFT code", "energy_above_hull_meV_per_atom": 36, "magnetic_order": "none"}, "run_times": {"this_property": ["Our DFT code, r²SCAN single point with Bader charges (6 atoms, 784 k-points): 17 s on 4 vCPUs (AMD EPYC)."]}}